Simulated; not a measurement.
{"formula": "Cd2ZnSe2S", "space_group": "Cmc2_1", "property": "Seebeck coefficient against doping and temperature", "of": {"carriers": "electrons"}, "method": {"name": "Boltzmann equation at a constant relaxation time, on r²SCAN's bands with spin–orbit coupling and without rVV10", "program": "The DFT code and BoltzTraP2 26.3.1", "known_error": "In our only tests with gaps over 1 eV in r²SCAN, on three oxides and TiCoSb, whose gaps reach 2.2 eV, it fell short of all 14 measured coefficients, typically by a third."}, "notes": ["BoltzTraP2 interpolated the bands from 107 k-points that symmetry leaves distinct, and misses further points near the edges by about 1 meV.", "Each mass is that of one parabolic band with as many electrons and the same conductivity or Seebeck coefficient.", "The values without an axis are for grains of all orientations side by side.", "While one sign of carrier conducts, the coefficient depends on how the relaxation time changes with energy, and not on its length. The second set of values has scattering in proportion to the density of states, which in doped crystals missed measurements by more, nearly always falling short, and sometimes had the wrong sign.", "The highest power factor is sought among the dopings of 10¹⁷ to 10²¹ per cm³ that give the coefficient the carriers' own sign, and leave the Fermi level within 0.5 eV of the gap.", "Doping only moves the Fermi level in the static crystal's bands, which is crude at 10²¹ per cm³. Phonon drag and polarons are left out, and whether the crystal can be so doped or so heated isn't calculated.", "The remaining notes are on the crystal's structure and ground state.", "The gap in r²SCAN+rVV10 is typically 20 to 30% too narrow, by our tests."], "caution": "Some of these results are doubtful; see the notes after them.", "structure": {"cell": {"a": 12.505, "b": 7.166, "c": 6.708}, "sites": [["Cd", "8b", 0.1588, 0.1754, 0], ["Zn", "4a", 0, 0.3515, 0.4833], ["Se", "8b", 0.1557, 0.1793, 0.6059], ["S", "4a", 0, 0.3563, 0.1348]], "relaxed_in": "r²SCAN+rVV10", "starting_structure": "a calculated one from the Alexandria database"}, "values": {"net_doping_per_cm3": [1e+18, 1e+19, 1e+20, 1e+21], "seebeck_coefficient_microvolt_per_K": {"300 K": [-238, -84, -23, null], "600 K": [-328, -149, -46, null], "900 K": [-384, -198, -68, null]}, "seebeck_coefficient_with_scattering_by_density_of_states_microvolt_per_K": {"300 K": [-188, -51, -6, null], "600 K": [-272, -100, -14, null], "900 K": [-324, -140, -23, null]}, "seebeck_coefficient_by_axis_microvolt_per_K": {"a": {"300 K": [-238, -84, -23, null], "600 K": [-328, -149, -46, null], "900 K": [-384, -197, -68, null]}, "b": {"300 K": [-238, -84, -23, null], "600 K": [-328, -149, -46, null], "900 K": [-384, -197, -68, null]}, "c": {"300 K": [-238, -85, -23, null], "600 K": [-328, -150, -46, null], "900 K": [-384, -198, -69, null]}}, "conductivity_over_relaxation_time_1e18_per_ohm_m_s": {"300 K": [0.2, 1.8, 13, null], "600 K": [0.19, 1.8, 13, null], "900 K": [0.17, 1.7, 13, null]}, "conductivity_over_relaxation_time_by_axis_1e18_per_ohm_m_s": {"a": {"300 K": [0.2, 1.9, 13, null], "600 K": [0.19, 1.8, 13, null], "900 K": [0.17, 1.7, 13, null]}, "b": {"300 K": [0.19, 1.8, 13, null], "600 K": [0.18, 1.7, 12, null], "900 K": [0.17, 1.6, 12, null]}, "c": {"300 K": [0.21, 1.9, 14, null], "600 K": [0.19, 1.8, 13, null], "900 K": [0.18, 1.7, 13, null]}}, "undoped_seebeck_coefficient_microvolt_per_K": {"900 K": -641}, "undoped_seebeck_coefficient_with_scattering_by_density_of_states_microvolt_per_K": {"900 K": -815}, "undoped_seebeck_coefficient_by_axis_microvolt_per_K": {"a": {"900 K": -612}, "b": {"900 K": -632}, "c": {"900 K": -679}}, "undoped_conductivity_over_relaxation_time_1e18_per_ohm_m_s": {"900 K": 0.00057}, "undoped_conductivity_over_relaxation_time_by_axis_1e18_per_ohm_m_s": {"a": {"900 K": 0.00059}, "b": {"900 K": 0.00056}, "c": {"900 K": 0.00058}}, "undoped_carriers_of_each_sign_per_cm3": {"900 K": 2900000000000000.0}, "fermi_level_above_the_conduction_band_bottom_eV": {"300 K": [0.0, 0.12, 0.46, null], "600 K": [-0.06, 0.09, 0.45, null], "900 K": [-0.15, 0.06, 0.44, null]}, "conductivity_mass_in_electron_masses": {"300 K": [0.14, 0.15, 0.21, null], "600 K": [0.15, 0.16, 0.22, null], "900 K": [0.16, 0.17, 0.22, null]}, "seebeck_mass_in_electron_masses": {"300 K": [0.13, 0.14, 0.16, null], "600 K": [0.14, 0.14, 0.17, null], "900 K": [0.14, 0.15, 0.17, null]}, "highest_power_factor_over_relaxation_time_1e10_W_per_m_K2_s": {"300 K": 1.4, "600 K": 3.9, "900 K": 7.1}, "doping_at_that_power_factor_per_cm3": {"300 K": 4e+18, "600 K": 1e+19, "900 K": 3e+19}, "seebeck_coefficient_at_that_power_factor_microvolt_per_K": {"300 K": -134, "600 K": -135, "900 K": -135}, "gap_of_these_bands_eV": 1.46}, "ground_state": {"method": "r²SCAN+rVV10", "program": "dft", "energy_above_hull_meV_per_atom": 22, "magnetic_order": "none"}, "notes_on_the_results": {"notes": ["The bands have a gap of 1.46 eV, against a gap of 1.52 eV without spin–orbit coupling.", "Within 0.3 eV of their bottom, the conduction bands have minima at Γ (one valley).", "The undoped values hang on the gap, and the coefficient above all on the assumption that electrons and holes have the same relaxation time. At 900 K they hold only for a perfect crystal, since a real one's defects can outnumber so few carriers. At 900 K the coefficient can be tens of μV/K off, since the sums count no state over 18 kT from the Fermi level. At 300 and 600 K the gap is too wide for the sums to give them.", "A null Seebeck coefficient at one doping is where the Fermi level would lie over 0.5 eV beyond the gap, which wasn't calculated."]}, "run_times": {"this_property": ["r²SCAN single point, 2 runs (12 atoms): 9 s (36 k-points) and 20 s (128 k-points) on 4 vCPUs (AMD EPYC).", "r²SCAN single point with band energies, 3 runs (12 atoms, 36 k-points): from 10 s (bands at 4 k-points) to 27 s (bands at 57 k-points) on 4 vCPUs (AMD EPYC), summing to 47 s.", "r²SCAN+SOC single point with band energies, 4 runs (12 atoms, 36 k-points): from 27 s (bands at 21 k-points) to 42 s (bands at 49 k-points) on 16 vCPUs (AMD EPYC), summing to 2.2 min.", "BoltzTraP2, band interpolation and Boltzmann transport (12 atoms, 14 bands, 107 irreducible k-points): 10 s on 4 vCPUs (AMD EPYC).", "BoltzTraP2, band interpolation and search for valleys (12 atoms, 14 bands, 107 irreducible k-points): 8 s on 4 vCPUs (AMD EPYC).", "Together these used 41 vCPU-minutes."]}}